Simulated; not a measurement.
{"formula": "Pd(IO3)2", "space_group": "Pbca", "property": "the band gap in LAK, TASK, mTASK or HLE17, semilocal stand-ins for a hybrid", "method": {"name": "a meta-GGA made for gaps, starting from the crystal as relaxed in r²SCAN+rVV10", "program": "VASP 6.6.1", "settings": {"functional": "LAK"}, "run_in": "LAK", "in_general": "Each meta-GGA is self-consistent on the ground state's structure and magnetic order, without spin–orbit coupling. Against measured gaps, our mean signed errors for s–p semiconductors and for insulators over 4.5 eV were: TASK +0.1 and −0.5 eV, mTASK +0.4 and +0.5, LAK −0.2 and −2.4, HLE17 −0.3 and −1.7, and r²SCAN −0.6 and −2.5. All were low for oxides with empty d shells, and TASK averaged −0.7 in oxides and fluorides. VASP gives the levels, and our own scripts find the band edges. Any check in GPAW calls Libxc through a wrapper of our own for LAK and HLE17, and makes some of its PAW files afresh."}, "structure": {"cell": {"a": 5.858, "b": 5.947, "c": 14.876}, "sites": [["Pd", "4a", 0, 0, 0], ["I", "8c", 0.0355, 0.076, 0.3482], ["O", "8c", 0.1178, 0.6764, 0.6054], ["O", "8c", 0.1849, -0.0138, 0.4495], ["O", "8c", 0.2429, 0.7216, 0.2853]], "relaxed_in": "r²SCAN+rVV10", "starting_structure": "a measured one from the Crystallography Open Database"}, "values": {"band_gap_in_LAK_in_eV": 1.57, "excess_of_the_least_direct_gap_over_the_band_gap_in_LAK_in_eV": 0.18}, "notes_on_the_results": {"notes": ["Band gap in LAK, by VASP, on the structure that r²SCAN+rVV10 gave: 1.57 eV, indirect, from the zone-boundary point k = (0.5, 0.5, 0.5) to a point near k = (0, 0.22, 0). The least direct gap is 1.74 eV, at a point near k = (0.27, 0.4, 0). Here k is in the reciprocal axes of the conventional cell.", "Band gap in r²SCAN+rVV10 itself, by our DFT code in the ground state: 1.37 eV, indirect, from the zone-boundary point k = (0.5, 0.5, 0.5) to a point near k = (0, 0.25, 0)."]}, "run_times": {"this_calculation": ["VASP, LAK ground state and band-edge search (36 atoms, 18 k-points): 23 min on 16 vCPUs (Intel Xeon)."]}}